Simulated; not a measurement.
{"formula": "Ta3MoSe2S6", "space_group": "Imm2", "property": "plasma frequency and Fermi velocity", "method": {"name": "r²SCAN+rVV10", "program": "The DFT code and BoltzTraP2 26.3.1", "known_error": "In our tests on 28 metals, its plasma frequencies missed the measured ones by 13% in the median and were mostly too high, most of all in the magnets Fe and FeSn, at 1.7 and 2.6 times the measured."}, "notes": ["BoltzTraP2 interpolated the bands from 1006 irreducible k-points. The sums over the Fermi surface are at 300 K, without spin–orbit coupling. The plasma frequency is Drude's, unscreened. All electrons are taken to have one mean free path λ, which isn't calculated. Correlations that make electrons heavier are left out.", "These are the figures of the magnetic order that is given, and can change much with that order.", "The remaining notes are on the crystal's structure and ground state.", "The magnetic orders were compared without spin–orbit coupling, which is strong on Ta, and can change which is lowest.", "r²SCAN+rVV10 can give a metal moments that are too large, or that the real one lacks, and can choose the wrong order."], "structure": {"cell": {"a": 3.326, "b": 24.745, "c": 5.762}, "sites": [["Ta", "2a", 0, 0, 0], ["Ta", "4d", 0, 0.2502, 0.0147], ["Mo", "2b", 0, 0.5, 0.0236], ["Se", "4d", 0, 0.0661, 0.3492], ["S", "4d", 0, 0.187, 0.6837], ["S", "4d", 0, 0.3128, 0.6825], ["S", "4d", 0, 0.4372, 0.3449]], "relaxed_in": "r²SCAN+rVV10", "starting_structure": "a calculated one, made by putting other elements into a structure from the Materials Project or the Crystallography Open Database and relaxing it with the learned potential PET-OMat"}, "values": {"plasma_frequency_eV": 1.25, "rms_fermi_velocity_1e5_m_per_s": 2.09, "resistivity_times_mean_free_path_1e-16_ohm_m2": 73.7, "lowest_plasma_frequency_eV": 0.21, "highest_plasma_frequency_eV": 1.74, "resistivity_times_mean_free_path_along_best_axis_1e-16_ohm_m2": 40.7, "resistivity_times_mean_free_path_along_worst_axis_1e-16_ohm_m2": null}, "ground_state": {"method": "r²SCAN+rVV10", "program": "dft", "energy_above_hull_meV_per_atom": 0, "magnetic_order": "antiferromagnetic"}, "notes_on_the_results": {"notes": ["The plasma frequency is 1.74 eV along c, 1.28 along a and 0.21 along b, with a root mean square of 1.25. On their own k-mesh, these sums have 0.27 states per eV and atom at the Fermi level.", "The resistivity times λ is 40.7 × 10⁻¹⁶ Ω m² along c, 63.7 along a and 2200 along b, with a harmonic mean of 73.7. A product of over 999 isn't given as a value, since it is only rough, and the k-mesh's noise can make it far too low."]}, "run_times": {"this_property": ["r²SCAN+rVV10 single point with band energies, 9 runs (24 atoms, 324 k-points, spin-polarised): from 2.1 min (bands at 56 k-points) to 5.9 min (bands at 320 k-points) on 16 vCPUs (AMD EPYC), summing to 40 min.", "BoltzTraP2, band interpolation and Boltzmann transport, 4 runs (24 atoms, 16 bands): from 4 s (138 irreducible k-points) to 7 s (1,006 irreducible k-points) on 4 vCPUs (Intel Xeon), summing to 21 s.", "Together these used 11 vCPU-hours."]}}